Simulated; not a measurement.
{"formula": "La3Re2O10", "space_group": "C2/m", "property": "altermagnetism and spin splitting", "method": {"name": "r²SCAN", "program": "dft", "known_error": "Its classing of a given order agreed with a second analysis for all 137 antiferromagnets in our tests, so it is as sure as the calculated order and structure."}, "notes": ["The values leave out spin–orbit coupling.", "The remaining notes are on the crystal's structure and ground state.", "r²SCAN can choose the wrong magnetic order, or give one to a crystal that really has none."], "caution": "The crystal's structure or ground state is in some doubt; see the notes after the results.", "structure": {"cell": {"a": 7.898, "b": 7.853, "c": 7.134, "beta": 115.21}, "sites": [["La", "2a", 0, 0, 0], ["La", "4h", 0, 0.2581, 0.5], ["Re", "4i", 0.3659, 0, 0.8257], ["O", "4i", 0.0963, 0, 0.7195], ["O", "4i", 0.3289, 0, 0.5294], ["O", "4i", 0.354, 0, 0.096], ["O", "8j", 0.1336, 0.2648, 0.2122]], "relaxed_in": "r²SCAN", "starting_structure": "a measured one from the Crystallography Open Database"}, "values": {"is_altermagnet": false, "largest_spin_moment_within_a_sphere_μB": 0.16}, "ground_state": {"method": "r²SCAN", "program": "dft", "energy_above_hull_meV_per_atom": 0, "magnetic_order": "antiferromagnetic"}, "notes_on_the_results": {"notes": ["In the calculated order, spins are parallel out to 2.49 Å, and opposed in half of the Re–Re pairs at 5.37 Å and in half at 5.57 Å. The real crystal's pattern can be another.", "It isn't an altermagnet, since a translation takes one spin's atoms to the other's, which makes the two spins' bands the same at every k-point. None of the orders that were searched is one.", "The remaining notes are on the crystal's structure and ground state.", "In r²SCAN, a gap as narrow as this crystal's is often half the real one, or less."]}}